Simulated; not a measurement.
{"formula": "Cs2LaTa6O3Br15", "space_group": "P-31c", "property": "Bader charges", "method": {"name": "r²SCAN+rVV10, with Bader's analysis of the density", "program": "our DFT code", "known_error": "In our tests on over 100 crystals, our DFT code's and VASP's mean charges of an element differed by 0.01 e in the median, and by about 0.3 e at most, in perchlorates, where our DFT code's match a calculation with all the electrons."}, "notes": ["Sites are numbered by element in the order of the structure's list, and are given only where an element's atoms differ by 0.05 e or more.", "A Bader charge is not an oxidation state: in a salt it's usually smaller, and in an alloy it also counts how the atoms share the space.", "Our own script averages the atoms' charges, and gives any maximum of the density on a bond between two like atoms of a non-metal or metalloid to those atoms.", "The values leave out spin–orbit coupling.", "The remaining notes are on the crystal's structure and ground state.", "The gap of a halide in r²SCAN+rVV10 is typically 25 to 35% too narrow, by our tests.", "With spin–orbit coupling a gap in r²SCAN+rVV10 is usually too narrow, so it needn't be nearer the real one than the gap without."], "caution": "The crystal's structure or ground state is in some doubt; see the notes after the results.", "structure": {"cell": {"a": 9.525, "c": 17.85}, "sites": [["Cs", "4f", "1/3", "2/3", 0.5492], ["La", "2c", "1/3", "2/3", 0.25], ["Ta", "12i", 0.0164, 0.1888, 0.1855], ["O", "6h", 0.1801, 0.8199, 0.25], ["Br", "6h", 0.7856, 0.2144, 0.25], ["Br", "12i", 0.019, 0.2237, 0.9156], ["Br", "12i", 0.075, 0.4715, 0.1161]], "relaxed_in": "r²SCAN+rVV10", "starting_structure": "a calculated one from the Materials Project"}, "values": {"mean_charges_e": {"Cs": 0.86, "La": 2.2, "Ta": 1.5, "O": -1.22, "Br": -0.62}, "charges_of_unlike_sites_e": {"Br1": -0.56, "Br2": -0.58, "Br3": -0.68}, "mean_basin_volumes_Å3": {"Cs": 37.1, "La": 21.3, "Ta": 14.0, "O": 13.3, "Br": 32.1}}, "ground_state": {"method": "r²SCAN+rVV10", "program": "our DFT code", "energy_above_hull_meV_per_atom": 0, "magnetic_order": "none"}, "notes_on_the_results": {"notes": ["The remaining notes are on the crystal's structure and ground state.", "The ground state's band edges weren't searched for again with spin–orbit coupling, so its gap with that may be too wide."]}, "run_times": {"this_property": ["Our DFT code, r²SCAN+rVV10 single point with Bader charges (54 atoms, 48 k-points): 58 s on 16 vCPUs (AMD EPYC)."]}}